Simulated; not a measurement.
{"formula": "Sr2Ca6RhAg", "space_group": "Fm-3m", "property": "plasma frequency and Fermi velocity", "method": {"name": "r²SCAN", "program": "The DFT code and BoltzTraP2 26.3.1", "known_error": "In our tests on 28 metals, its plasma frequencies missed the measured ones by 13% in the median and were mostly too high, most of all in the magnets Fe and FeSn, at 1.7 and 2.6 times the measured."}, "notes": ["BoltzTraP2 interpolated the bands from 145 irreducible k-points. The sums over the Fermi surface are at 300 K, without spin–orbit coupling. The plasma frequency is Drude's, unscreened. All electrons are taken to have one mean free path λ, which isn't calculated. Correlations that make electrons heavier are left out.", "These are the figures of the magnetic order that is given, and can change much with that order."], "caution": "The crystal's structure or ground state is in some doubt; see the notes after the results.", "structure": {"cell": {"a": 11.595}, "sites": [["Sr", "8c", 0.25, 0.25, 0.25], ["Ca", "24e", 0.2396, 0, 0], ["Rh", "4a", 0, 0, 0], ["Ag", "4b", 0.5, 0.5, 0.5]], "relaxed_in": "r²SCAN", "starting_structure": "a calculated one from the Alexandria database"}, "values": {"plasma_frequency_eV": 3.18, "rms_fermi_velocity_1e5_m_per_s": 5.38, "resistivity_times_mean_free_path_1e-16_ohm_m2": 27.3, "spin_polarisation_of_current_percent": -24}, "ground_state": {"method": "r²SCAN", "program": "dft", "energy_above_hull_meV_per_atom": 24, "magnetic_order": "ferromagnetic", "kind_of_order_is_decided_in_this_method": false}, "notes_on_the_results": {"notes": ["The mean plasma frequency is 1.96 eV for the majority spin and 2.50 eV for the minority spin, which add in squares. In these sums the two spins have 0.18 and 0.34 states per eV and atom, with root-mean-square velocities of 5.63 and 5.25 × 10⁵ m/s. With one relaxation time, the current's spin polarisation is 24%, in favour of the minority spin.", "The remaining notes are on the crystal's structure and ground state.", "The magnetic order is undecided, since no order with opposed spins was tried. DFT often gives a metal weak moments that the real one lacks, so this one's may not be real."]}, "run_times": {"this_property": ["r²SCAN single point with band energies, 7 runs (10 atoms, 6×6×6 k-mesh, spin-polarised): from 15 s (bands at 16 k-points) to 41 s (bands at 320 k-points) on 16 vCPUs (AMD EPYC), summing to 3.1 min.", "BoltzTraP2, band interpolation and Boltzmann transport, 4 runs (10 atoms): from 5 s (13 bands, 16 irreducible k-points) to 8 s (14 bands, 29 irreducible k-points) on 4 vCPUs (AMD EPYC), summing to 27 s.", "Together these used 52 vCPU-minutes."]}}